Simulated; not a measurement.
{"formula": "Tl4ScPu3S8", "space_group": "R-3m", "property": "band gap", "method": {"name": "HSE06, without phonons or spin–orbit coupling", "program": "dft", "known_error": "We have no test on such magnets, and in our tests on four magnetic dioxides of actinides HSE06 missed the measured gap by 0.3 eV on average."}, "notes": ["Spin–orbit coupling, which is left out, splits a partly filled f shell, and may change this gap markedly.", "The remaining notes are on the crystal's structure and ground state.", "A partly filled 5f shell has several states in r²SCAN, and a calculation can end in one that is up to 0.1 eV per atom above the lowest, with another gap and another ranking of the magnetic orders.", "r²SCAN puts the filled 5f levels of plutonium too high and the empty ones too low, so the real gap may be much wider than r²SCAN's.", "r²SCAN+rVV10 can choose the wrong magnetic order, or give one to a crystal that really has none."], "caution": "The crystal's structure or ground state is in some doubt; see the notes after the results.", "values": {"band_gap_eV": 2.19, "gap_type": null, "least_direct_gap_eV": null, "band_gap_with_spin_orbit_eV": null}, "structure": {"cell": {"a": 8.038, "c": 22.194}, "sites": [["Tl", "3a", 0, 0, 0], ["Tl", "9e", 0.5, 0, 0], ["Sc", "3b", 0, 0, 0.5], ["Pu", "9d", 0.5, 0, 0.5], ["S", "6c", 0, 0, 0.2348], ["S", "18h", 0.1585, 0.8415, 0.5655]], "relaxed_in": "r²SCAN+rVV10", "starting_structure": "a calculated one from the Alexandria database"}, "ground_state": {"method": "r²SCAN+rVV10", "program": "dft", "energy_above_hull_meV_per_atom": 7, "band_gap_eV": 0.65, "band_gap_with_spin_orbit_eV": 0.55, "magnetic_order": "antiferromagnetic"}, "notes_on_the_results": {"notes": ["Whether the gap is direct is left open, since the calculated cell, of 32 atoms, is nearly 8 copies of a smaller one, whose bands it folds together.", "HSE06 with spin–orbit coupling isn't set up here for magnets. The change that the coupling makes in r²SCAN+rVV10 would leave a gap of 2.09 eV, but what it does to this partly filled shell there needn't hold in HSE06.", "The remaining notes are on the crystal's structure and ground state.", "The ground state's moments on plutonium are the spins alone, without the orbital moments that spin–orbit coupling brings. The real moments on plutonium, and their order, may be quite different, or they may vanish.", "The ground state's band edges weren't searched for again with spin–orbit coupling, so its gap with that may be too wide."]}, "run_times": {"this_property": ["HSE06 single point with band energies, 2 runs (32 atoms, 16 k-points, bands at 4 k-points, spin-polarised): 15 to 26 min each on 32 vCPUs (Intel Xeon).", "PBEsol+U single point, 2 runs (32 atoms, 4 k-points, spin-polarised): 25 to 54 s each on 4 vCPUs (Intel Xeon).", "PBEsol+U search for the lowest filling of the orbitals (32 atoms, 4 k-points, spin-polarised, light settings): 7.2 min on 4 vCPUs (Intel Xeon).", "Together these used 22 vCPU-hours."]}}